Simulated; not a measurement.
{"formula": "Tl2SrF8", "space_group": "C2/m", "property": "effective masses", "method": {"name": "r²SCAN without spin–orbit coupling or phonons, as the bare bands' conductivity masses, averaged over each edge's carriers at 300 K", "program": "The DFT code and BoltzTraP2 26.3.1", "known_error": "We have no test on bands as narrow as its holes', whose masses depend strongly on the functional, and whose real carriers often hop as small polarons, while in our tests the electrons' masses of 12 semiconductors were 8% off HSE06's."}, "notes": ["A carrier's mass is the harmonic mean over directions.", "The distance to the next band is the least at one k-point, among the states within 0.1 eV of the edge.", "Spin–orbit coupling on its heavy atoms can change the masses markedly.", "Coordinates of k are in the reciprocal axes of the conventional cell.", "The remaining notes are on the crystal's structure and ground state.", "The gap of a halide in r²SCAN is typically 25 to 35% too narrow, by our tests."], "structure": {"cell": {"a": 6.826, "b": 10.209, "c": 4.192, "beta": 101.75}, "sites": [["Tl", "4g", 0, 0.3233, 0], ["Sr", "2c", 0, 0, 0.5], ["F", "4h", 0, 0.2469, 0.5], ["F", "4i", 0.3801, 0, 0.7007], ["F", "8j", 0.188, 0.1333, 0.0714]], "relaxed_in": "r²SCAN", "starting_structure": "a calculated one, made by putting other elements into a structure from the Materials Project or the Crystallography Open Database and relaxing it with the learned potential PET-OMat"}, "values": {"electron_mass_mₑ": 0.46, "electron_masses_by_direction_mₑ": {"at 3° from [10−1]": 0.4, "along b": 0.48, "at 24° from [101]": 0.5}, "electron_density_of_states_mass_mₑ": 0.45, "effective_density_of_conduction_states_at_300_K_per_cm3": 7.5e+18, "conduction_bottom_at": "Γ", "distance_to_the_next_conduction_band_eV": 2.2, "hole_mass_mₑ": 10, "hole_masses_by_direction_mₑ": {"at 11° from [10−1]": 4.5, "along b": 24, "at 16° from [101]": 28}, "hole_density_of_states_mass_mₑ": 20, "effective_density_of_valence_states_at_300_K_per_cm3": 2.3e+21, "valence_top_at": "near k = (0.42, 0, 0.28)", "distance_to_the_next_valence_band_eV": 0.02}, "ground_state": {"method": "r²SCAN", "program": "dft", "energy_above_hull_meV_per_atom": 0, "magnetic_order": "none"}, "run_times": {"this_property": ["r²SCAN single point with band energies, 2 runs (11 atoms, 80 k-points): 10 s (bands at 1 k-point) and 26 s (bands at 109 k-points) on 4 vCPUs (Intel Xeon).", "r²SCAN single point with band energies, 4 runs (11 atoms, 80 k-points): from 3 s (bands at 257 k-points) to 9 s (bands at 320 k-points) on 16 vCPUs (AMD EPYC), summing to 27 s.", "BoltzTraP2, band interpolation and Boltzmann transport (11 atoms, 7 bands, 627 irreducible k-points): 10 s on 4 vCPUs (AMD EPYC).", "Together these used 10 vCPU-minutes."]}}